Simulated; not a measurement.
{"formula": "TiRuF6", "space_group": "R-3", "property": "Bader charges", "method": {"name": "r²SCAN+U (U = 1.4 eV on Ti), with Bader's analysis of the density", "program": "our DFT code", "known_error": "In our tests on over 100 crystals, our DFT code's and VASP's mean charges of an element differed by 0.01 e in the median, and by about 0.3 e at most, in perchlorates, where our DFT code's match a calculation with all the electrons."}, "notes": ["A Bader charge is not an oxidation state: in a salt it's usually smaller, and in an alloy it also counts how the atoms share the space.", "Our own script averages the atoms' charges, and gives any maximum of the density on a bond between two like atoms of a non-metal or metalloid to those atoms.", "The remaining notes are on the crystal's structure and ground state.", "In our tests on five chlorides and bromides, the gap in r²SCAN with a U was up to 1.5 eV too narrow. We have tested no fluoride, whose gap may be several eV too narrow."], "values": {"mean_charges_e": {"Ti": 2.51, "Ru": 1.54, "F": -0.67}, "mean_basin_volumes_Å3": {"Ti": 6.8, "Ru": 13.9, "F": 13.9}}, "structure": {"cell": {"a": 5.123, "c": 13.739}, "sites": [["Ti", "3a", 0, 0, 0], ["Ru", "3b", 0, 0, 0.5], ["F", "18f", 0.0148, 0.3863, 0.7462]], "relaxed_in": "r²SCAN+U (U = 1.4 eV on Ti)", "starting_structure": "a calculated one from the Alexandria database"}, "ground_state": {"method": "r²SCAN+U", "program": "our DFT code", "energy_above_hull_meV_per_atom": 69, "magnetic_order": "none"}, "run_times": {"this_property": ["Our DFT code, r²SCAN+U single point with Bader charges (8 atoms, 432 k-points): 13 s on 4 vCPUs (AMD EPYC)."]}}